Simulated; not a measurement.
{"series": "Dopants on 3.12% of the B sites of BAs (1.1×10²¹ cm⁻³)", "what_changes": "the dopant", "about": "These values are gathered from the members' own records, and the series may have further members that aren't given here. A pair of members is compared in the methods that have both. The methods disagree on it if two put it in opposite orders, each by more than any stated margin, and it's otherwise too close to tell if one is within that margin. Signs are counted likewise. A percentage is null where the mean size is within the margin. Agreement between methods doesn't show that they're right.", "quantities": [{"quantity": "free electrons for each dopant, with holes negative", "methods_and_checks": ["Plane-wave PAW calculations in VASP 6.6.1 (our patched build) of ordered supercells with the undoped lattice, on r²SCAN's structures (with rVV10 in a layered host), with no spin–orbit coupling. Our own script unfolds their bands onto the host's."], "agreement": {"margin": 0.15, "all methods": {"on_each_pair's_order": {"agree": 15, "disagree": 0, "too_close_to_tell": 12}}, "HSE06 against r²SCAN": {"on_each_pair's_order": {"agree": 12, "disagree": 0, "too_close_to_tell": 9}, "mean_difference": 0.0, "mean_absolute_difference_as_percent_of_the_mean_size": 0.0}, "TASK against r²SCAN": {"on_each_pair's_order": {"agree": 12, "disagree": 0, "too_close_to_tell": 9}, "mean_difference": 0.0, "mean_absolute_difference_as_percent_of_the_mean_size": 0.0}, "LAK against r²SCAN": {"on_each_pair's_order": {"agree": 12, "disagree": 0, "too_close_to_tell": 9}, "mean_difference": 0.0, "mean_absolute_difference_as_percent_of_the_mean_size": 0.0}}}, {"quantity": "the change in the gap between the host's band edges, at the undoped lattice, in eV", "methods_and_checks": ["Plane-wave PAW calculations in VASP 6.6.1 (our patched build) of ordered supercells with the undoped lattice, on r²SCAN's structures (with rVV10 in a layered host), with no spin–orbit coupling. Our own script unfolds their bands onto the host's. None of these functionals has the carriers' dynamical screening, which narrows a real doped crystal's gap, and only the hybrid has part of their exchange. The gap's narrowing by carriers missed our check: for Si in β-Ga₂O₃ and Zn in GaAs, HSE06 gave only about 12% of that inferred from measurements, and the meta-GGAs about 5%. For 11 isovalent dopants in tetrahedral hosts and In₂O₃, HSE06's change of gap, with the lattice free, always had the measured sign, and a median error of 0.02 eV, or 18% (15 to 34% in the meta-GGAs). It missed our check on the differences between one host's dopants. The array's shape matters. For 147 dopants in two shapes of cell, scaled to one concentration, r²SCAN's change of gap differed by a median of 0.012 eV (28% of it), and for one in ten by over 0.04 eV, or more than its own size. The edges are the host's own, at Γ and at 0.80 of the way from Γ to X, and each is the mean of any states that the dopant splits, at one k-point of the cell. Its own states, a split-off one or another valley may lie further into the gap."], "agreement": {"margin": 0.01, "all methods": {"on_each_pair's_order": {"agree": 24, "disagree": 1, "too_close_to_tell": 3}}, "TASK against r²SCAN": {"on_each_pair's_order": {"agree": 25, "disagree": 0, "too_close_to_tell": 3}, "mean_difference": -0.00575, "mean_absolute_difference_as_percent_of_the_mean_size": 8.2}, "HSE06 against r²SCAN": {"on_each_pair's_order": {"agree": 18, "disagree": 0, "too_close_to_tell": 3}, "mean_difference": -0.0297, "mean_absolute_difference_as_percent_of_the_mean_size": 29.5}, "LAK against r²SCAN": {"on_each_pair's_order": {"agree": 19, "disagree": 0, "too_close_to_tell": 2}, "mean_difference": -0.0146, "mean_absolute_difference_as_percent_of_the_mean_size": 14.4}}}, {"quantity": "the change in the gap once the lattice is free, in eV", "methods_and_checks": ["Plane-wave PAW calculations in VASP 6.6.1 (our patched build) of ordered supercells with the undoped lattice, on r²SCAN's structures (with rVV10 in a layered host), with no spin–orbit coupling. Our own script unfolds their bands onto the host's. None of these functionals has the carriers' dynamical screening, which narrows a real doped crystal's gap, and only the hybrid has part of their exchange. The gap's narrowing by carriers missed our check: for Si in β-Ga₂O₃ and Zn in GaAs, HSE06 gave only about 12% of that inferred from measurements, and the meta-GGAs about 5%. For 11 isovalent dopants in tetrahedral hosts and In₂O₃, HSE06's change of gap, with the lattice free, always had the measured sign, and a median error of 0.02 eV, or 18% (15 to 34% in the meta-GGAs). It missed our check on the differences between one host's dopants. The array's shape matters. For 147 dopants in two shapes of cell, scaled to one concentration, r²SCAN's change of gap differed by a median of 0.012 eV (28% of it), and for one in ten by over 0.04 eV, or more than its own size. The edges are the host's own, at Γ and at 0.80 of the way from Γ to X, and each is the mean of any states that the dopant splits, at one k-point of the cell. Its own states, a split-off one or another valley may lie further into the gap. To that is added the undoped host's change of gap, in r²SCAN, under the strain that would free the doped cell."], "agreement": {"margin": 0.01, "all methods": {"on_each_pair's_order": {"agree": 21, "disagree": 0, "too_close_to_tell": 7}}, "TASK against r²SCAN": {"on_each_pair's_order": {"agree": 22, "disagree": 0, "too_close_to_tell": 6}, "mean_difference": -0.00575, "mean_absolute_difference_as_percent_of_the_mean_size": 9.2}, "HSE06 against r²SCAN": {"on_each_pair's_order": {"agree": 14, "disagree": 0, "too_close_to_tell": 7}, "mean_difference": -0.0297, "mean_absolute_difference_as_percent_of_the_mean_size": 34.7}, "LAK against r²SCAN": {"on_each_pair's_order": {"agree": 15, "disagree": 0, "too_close_to_tell": 6}, "mean_difference": -0.014, "mean_absolute_difference_as_percent_of_the_mean_size": 16.3}}}, {"quantity": "the Fermi level's depth into the valence band, in eV", "methods_and_checks": ["Plane-wave PAW calculations in VASP 6.6.1 (our patched build) of ordered supercells with the undoped lattice, on r²SCAN's structures (with rVV10 in a layered host), with no spin–orbit coupling. Our own script unfolds their bands onto the host's. The rise of the absorption edge, or of the Fermi level over the valence edge, missed our check: for 10 donors in oxides and GaN, HSE06's was always above the measured one, by a median of 0.24 eV, or 82%, and the meta-GGAs' by 0.23 to 0.29 eV. It had the right order in 39 of the 41 pairs of one lab's samples that differ by over 0.05 eV. Between two shapes of cell, for 120 donors and acceptors in r²SCAN, the dopant's effect on the Fermi level differed by a median of 0.006 eV (2% of its depth), and for one in ten by over 0.04 eV (9%). Its effect on the mass differed by under 4% of the mass for nine in ten."], "agreement": {"margin": 0.03, "all methods": {"on_each_pair's_order": {"agree": 4, "disagree": 0, "too_close_to_tell": 2}}, "TASK against r²SCAN": {"on_each_pair's_order": {"agree": 4, "disagree": 0, "too_close_to_tell": 2}, "mean_difference": 0.0478, "mean_absolute_difference_as_percent_of_the_mean_size": 14.1}, "HSE06 against r²SCAN": {"on_each_pair's_order": {"agree": 2, "disagree": 0, "too_close_to_tell": 1}, "mean_difference": 0.000667, "mean_absolute_difference_as_percent_of_the_mean_size": 0.2}, "LAK against r²SCAN": {"on_each_pair's_order": {"agree": 2, "disagree": 0, "too_close_to_tell": 1}, "mean_difference": -0.0103, "mean_absolute_difference_as_percent_of_the_mean_size": 3.0}}}, {"quantity": "the holes' optical mass, in free electron masses", "methods_and_checks": ["Plane-wave PAW calculations in VASP 6.6.1 (our patched build) of ordered supercells with the undoped lattice, on r²SCAN's structures (with rVV10 in a layered host), with no spin–orbit coupling. Our own script unfolds their bands onto the host's. The masses missed our check against measured plasma energies: for 10 pairs of host and dopant, HSE06's median error was 32%, and the meta-GGAs' 19 to 34%. In HSE06, Mo in In₂O₃ got no mass, and counts as a miss. P in Ge was within 1%, Sn in In₂O₃ about 10% too light, C in GaAs 45% too heavy, and Nb in SrTiO₃ 65% too light. Two labs' masses for Al in ZnO themselves differ by a factor of 1.8. Between two shapes of cell, for 120 donors and acceptors in r²SCAN, the dopant's effect on the Fermi level differed by a median of 0.006 eV (2% of its depth), and for one in ten by over 0.04 eV (9%). Its effect on the mass differed by under 4% of the mass for nine in ten."], "agreement": {"margin": 0.03, "all methods": {"on_each_pair's_order": {"agree": 3, "disagree": 0, "too_close_to_tell": 3}}, "TASK against r²SCAN": {"on_each_pair's_order": {"agree": 3, "disagree": 0, "too_close_to_tell": 3}, "mean_difference": -0.0385, "mean_absolute_difference_as_percent_of_the_mean_size": 10.4}, "HSE06 against r²SCAN": {"on_each_pair's_order": {"agree": 2, "disagree": 0, "too_close_to_tell": 1}, "mean_difference": 0.001, "mean_absolute_difference_as_percent_of_the_mean_size": 0.3}, "LAK against r²SCAN": {"on_each_pair's_order": {"agree": 2, "disagree": 0, "too_close_to_tell": 1}, "mean_difference": 0.0137, "mean_absolute_difference_as_percent_of_the_mean_size": 3.7}}}, {"quantity": "the holes' optical mass over that of the undoped host's rigid bands with as many, less one, in %"}, {"quantity": "the lattice's mean linear strain over the dopants' density, in Å³", "methods_and_checks": ["r²SCAN in VASP 6.6.1 (our patched build): the stress of an ordered supercell, relaxed at the undoped lattice, over the host's stiffness. Against measured lattices, for 17 dopants in Si, Ge, diamond, GaAs, GaSb and two oxides, the median error in the strain over the dopants' density was 0.25 Å³, or 9%, with every sign right, which passed our check. In those oxides, Nb's in SrTiO₃ was 1% too large, and Sn's in In₂O₃ 37% too small. It has no layered host."]}, {"quantity": "the scattering potential for holes, in eV Å³", "methods_and_checks": ["Plane-wave PAW calculations in VASP 6.6.1 (our patched build) of ordered supercells with the undoped lattice, on r²SCAN's structures (with rVV10 in a layered host), with no spin–orbit coupling. Our own script unfolds their bands onto the host's. The array folds host states near the valence edge onto each other, and the dopant's self-consistent potential mixes them. The scattering potential is the root-mean-square matrix element between those that first become nearly level, about 0.48 eV from the edge and 0.66 Å⁻¹ apart, times the cell's volume. Where a second band is nearly level at the same wavevector, the mean includes the element with it too, which may be zero by symmetry. In the Born approximation the rate of scattering between them goes as its square. It isn't a mobility, and says nothing of scattering between other states. It's left out where the dopant mixes them strongly with further levels. It hasn't been checked against measurements."], "agreement": {"margin": 10.0, "all methods": {"on_each_pair's_order": {"agree": 1, "disagree": 0}}, "HSE06 against TASK": {"on_each_pair's_order": {"agree": 1, "disagree": 0}, "mean_difference": 0.5, "mean_absolute_difference_as_percent_of_the_mean_size": 0.6}, "r²SCAN against TASK": {"on_each_pair's_order": {"agree": 1, "disagree": 0}, "mean_difference": -5.5, "mean_absolute_difference_as_percent_of_the_mean_size": 6.2}, "LAK against TASK": {"on_each_pair's_order": {"agree": 1, "disagree": 0}, "mean_difference": 6.5, "mean_absolute_difference_as_percent_of_the_mean_size": 7.3}}}, {"quantity": "the scattering potential for electrons, in eV Å³", "methods_and_checks": ["Plane-wave PAW calculations in VASP 6.6.1 (our patched build) of ordered supercells with the undoped lattice, on r²SCAN's structures (with rVV10 in a layered host), with no spin–orbit coupling. Our own script unfolds their bands onto the host's. The array folds host states near the conduction edge onto each other, and the dopant's self-consistent potential mixes them. The scattering potential is the root-mean-square matrix element between those that first become nearly level, about 0.01 eV from the edge and 0.66 Å⁻¹ apart, times the cell's volume. Where a second band is nearly level at the same wavevector, the mean includes the element with it too, which may be zero by symmetry. In the Born approximation the rate of scattering between them goes as its square. It isn't a mobility, and says nothing of scattering between other states. It's left out where the dopant mixes them strongly with further levels. It hasn't been checked against measurements."], "agreement": {"margin": 10.0, "all methods": {"on_each_pair's_order": {"agree": 2, "disagree": 0, "too_close_to_tell": 1}}, "HSE06 against TASK": {"on_each_pair's_order": {"agree": 2, "disagree": 0, "too_close_to_tell": 1}, "mean_difference": -2.67, "mean_absolute_difference_as_percent_of_the_mean_size": 8.0}, "r²SCAN against TASK": {"on_each_pair's_order": {"agree": 2, "disagree": 0, "too_close_to_tell": 1}, "mean_difference": -6.67, "mean_absolute_difference_as_percent_of_the_mean_size": 20.0}, "LAK against TASK": {"on_each_pair's_order": {"agree": 2, "disagree": 0, "too_close_to_tell": 1}, "mean_difference": -4.0, "mean_absolute_difference_as_percent_of_the_mean_size": 12.0}}}, {"quantity": "the Fermi level's depth into the conduction band, in eV", "methods_and_checks": ["Plane-wave PAW calculations in VASP 6.6.1 (our patched build) of ordered supercells with the undoped lattice, on r²SCAN's structures (with rVV10 in a layered host), with no spin–orbit coupling. Our own script unfolds their bands onto the host's. The rise of the absorption edge, or of the Fermi level over the valence edge, missed our check: for 10 donors in oxides and GaN, HSE06's was always above the measured one, by a median of 0.24 eV, or 82%, and the meta-GGAs' by 0.23 to 0.29 eV. It had the right order in 39 of the 41 pairs of one lab's samples that differ by over 0.05 eV. Between two shapes of cell, for 120 donors and acceptors in r²SCAN, the dopant's effect on the Fermi level differed by a median of 0.006 eV (2% of its depth), and for one in ten by over 0.04 eV (9%). Its effect on the mass differed by under 4% of the mass for nine in ten."], "agreement": {"margin": 0.03, "all methods": {"on_each_pair's_order": {"agree": 0, "disagree": 0, "too_close_to_tell": 3}}, "r²SCAN against HSE06": {"on_each_pair's_order": {"agree": 0, "disagree": 0, "too_close_to_tell": 3}, "mean_difference": -0.00467, "mean_absolute_difference_as_percent_of_the_mean_size": 1.6}, "TASK against HSE06": {"on_each_pair's_order": {"agree": 0, "disagree": 0, "too_close_to_tell": 3}, "mean_difference": 0.00133, "mean_absolute_difference_as_percent_of_the_mean_size": 1.2}, "LAK against HSE06": {"on_each_pair's_order": {"agree": 0, "disagree": 0, "too_close_to_tell": 3}, "mean_difference": -0.017, "mean_absolute_difference_as_percent_of_the_mean_size": 5.9}}}, {"quantity": "the electrons' optical mass, in free electron masses", "methods_and_checks": ["Plane-wave PAW calculations in VASP 6.6.1 (our patched build) of ordered supercells with the undoped lattice, on r²SCAN's structures (with rVV10 in a layered host), with no spin–orbit coupling. Our own script unfolds their bands onto the host's. The masses missed our check against measured plasma energies: for 10 pairs of host and dopant, HSE06's median error was 32%, and the meta-GGAs' 19 to 34%. In HSE06, Mo in In₂O₃ got no mass, and counts as a miss. P in Ge was within 1%, Sn in In₂O₃ about 10% too light, C in GaAs 45% too heavy, and Nb in SrTiO₃ 65% too light. Two labs' masses for Al in ZnO themselves differ by a factor of 1.8. Between two shapes of cell, for 120 donors and acceptors in r²SCAN, the dopant's effect on the Fermi level differed by a median of 0.006 eV (2% of its depth), and for one in ten by over 0.04 eV (9%). Its effect on the mass differed by under 4% of the mass for nine in ten."], "agreement": {"margin": 0.03, "all methods": {"on_each_pair's_order": {"agree": 0, "disagree": 0, "too_close_to_tell": 3}}, "r²SCAN against HSE06": {"on_each_pair's_order": {"agree": 0, "disagree": 0, "too_close_to_tell": 3}, "mean_difference": 0.00533, "mean_absolute_difference_as_percent_of_the_mean_size": 1.6}, "TASK against HSE06": {"on_each_pair's_order": {"agree": 0, "disagree": 0, "too_close_to_tell": 3}, "mean_difference": -0.0113, "mean_absolute_difference_as_percent_of_the_mean_size": 3.1}, "LAK against HSE06": {"on_each_pair's_order": {"agree": 0, "disagree": 0, "too_close_to_tell": 3}, "mean_difference": 0.019, "mean_absolute_difference_as_percent_of_the_mean_size": 5.2}}}, {"quantity": "the electrons' optical mass over that of the undoped host's rigid bands with as many, less one, in %"}]}